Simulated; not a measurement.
{"property": "XPS core-level shifts at a defect", "host": "germanium", "formula": "Ge", "space_group": "Fd-3m", "defect": "P on a site of Ge next to Sn on a site of Ge", "symbol": "P_Ge–Sn_Ge(+1)", "charge": 1, "series": ["Core-level shifts of P in germanium", "Core-level shifts of Sn in germanium", "Core-level shifts of the host's atoms around a guest on a site of Ge next to Sn on a site of Ge in germanium"], "method": "Every value is calculated by DFT, and not measured, in the plane-wave PAW program VASP 6.6.1. The cell has 216 sites, on the measured lattice (at 298 K, doi:10.1107/S0021889875010965), with one mean-value k-point, a cutoff of 410 eV, a finer grid for the density than usual and the PAW files Ge_GW, P_GW and Sn_d. The Ge that gets a hole has Ge_d_GW instead, whose d shell is in the valence, both with the hole and without, but not in the relaxation or the table of atoms. The start is the lowest state of this charge in an earlier search of many sites, shapes and spins, in r²SCAN and HSE06. Its relaxation is in the meta-GGA r²SCAN, as a closed shell. That state's bonds, charges and core levels are used to choose at most three atoms, within 5.5 Å of the defect. On that structure, r²SCAN, the screened hybrid HSE06 and the GGA PBEsol give each one's binding energy as the difference of two total energies (ΔSCF), without and with a whole core hole. Its electron leaves the cell, the valence electrons relax, and the atoms and the other core electrons are held. The hole has no spin, and there is no spin–orbit coupling. Such an energy holds a constant of the PAW file, so only its shift is given, from a reference in the same supercell. Our own code aligns each cell with the perfect one by its far atoms' core levels, and takes out the potential of a charged defect's images, as Kumagai and Oba's point charges (Phys. Rev. B 89, 195205) in the crystal's calculated static permittivity. Bader charges are from critic2, with the smooth valence density summed in the whole density's basins, so they can differ from all-electron ones. The warm-ups start from neutral atoms' density, which in a charged cell draws a harmless warning from VASP's mixer (BRMIX).", "definitions": "A positive shift is to a higher binding energy. It's that between two peaks of one sample, with one Fermi level, in the limit of few defects. A defect that moves the Fermi level also moves all the peaks together, which isn't counted. A charged defect's own potential is counted, with no screening by free carriers or by a nearby defect of the other sign. The initial-state part is from the Kohn–Sham core level in the ground state, and the screening part is the rest, which is negative where the electrons screen the hole better than at the reference. The final state is the one that an SCF with a closed shell reached, and there are no satellites, widths or intensities. Few atoms lie beside a dilute defect, so a shift doesn't show that its peak could be seen. A small v is a vacancy.", "lab_check": "This method missed its lab check, whose mark was a mean miss of 25%. On 36 shifts of a host's atom with one or two known bonds changed, r²SCAN's mean miss was 0.63 eV, or 56% of the measured shifts' mean size (59% in HSE06 and 52% in PBEsol). Of the 34 that were measured at 0.3 eV or more, it gave 33 the right sign and 1 almost no shift, but it gave the smaller shift of Si–H in silicon the wrong sign. All are lines of O, C, Si, Ge or As, so no metal's line was checked, and none was measured at a lone defect in a bulk crystal. They are of the same bond at a surface, at an interface or in a film, where its strain, screening and charge differ. Our shift was too large in 13 of the 14 where our defect was charged (mostly O–H), and too small in 15 of the 22 where it was neutral. On 6 shifts between two forms of a guest, mostly in heavily doped or implanted samples, r²SCAN's mean miss was 2.55 eV (89%), with every sign right. Most of that miss is from two shifts in SiO₂ between forms of opposite charge, which it made about 2.5 times too large.", "known_error": "In our tests in r²SCAN, a cell about twice as large moved 35 shifts at 16 charged defects by a mean 0.02 eV (1.5% of their mean size) and at most 0.08, and 12 shifts at 6 neutral ones by a mean 0.04 eV (6%) and at most 0.15, at a deep defect in silicon. A cutoff of 600 eV with harder PAW files for the light elements moved 20 shifts by a mean 0.01 eV (0.7%). Like atoms' core levels in the perfect cells differ by up to 0.04 eV, and mostly by under 0.01, so a shift of under 0.1 eV means little. Searching 61 defects again, with three times the random moves, found a lower state at 7 of their 183 stable charges (4%).", "notes": ["With one k-point, atoms that should be alike beside a deep defect in silicon can differ in their places and shifts, and the most shifted of them is the one given. This host's narrow gap probably gives it the same error.", "In our tests on a few gas molecules, the frozen core of this PAW file for P made P 2p shifts about 8% larger than all-electron ΔSCF's in PySCF."], "lines": [{"line": "P 2p", "atom": "P1", "which": "the defect's own P", "neighbours_in_r²SCAN": "3 Ge at 2.41 Å and 1 Sn at 2.56 Å", "Bader_charge_in_r²SCAN_e": -0.66, "against": "the line of P_Ge(+1) in the same crystal", "shift_eV": {"r²SCAN": -0.15, "HSE06": -0.15}, "no_value": {"PBEsol": "With the core hole, the far atoms feel about half of the usual charge or less, by a rough test of ours. So unless a filled defect level is only polarised, the valence band may have given the defect much of an electron, leaving a hole spread over the cell, whose energy this cell can't give."}, "agreement_between_methods": "The two methods agree on the sign. They span 0.00 eV, or 0% of their mean size.", "parts_in_r²SCAN_eV": {"initial_state": -0.16, "screening": 0.01}, "alignment_and_images_included_in_r²SCAN_eV": 0.03, "reference_sites_in_r²SCAN": [{"neighbours": "4 Ge at 2.42 Å", "Bader_charge_e": -0.59}]}, {"line": "Sn 3d", "atom": "Sn2", "which": "the defect's own Sn", "neighbours_in_r²SCAN": "1 P at 2.56 Å and 3 Ge at 2.59 to 2.60 Å", "Bader_charge_in_r²SCAN_e": 0.47, "against": "the line of Sn_Ge(0) in the same crystal", "shift_eV": {"r²SCAN": 0.58, "HSE06": 0.6, "PBEsol": 0.53}, "agreement_between_methods": "The three methods agree on the sign. They span 0.07 eV, or 12% of their mean size.", "parts_in_r²SCAN_eV": {"initial_state": 0.55, "screening": 0.03}, "alignment_and_images_included_in_r²SCAN_eV": 0.15, "reference_sites_in_r²SCAN": [{"neighbours": "4 Ge at 2.58 Å", "Bader_charge_e": 0.32}]}, {"line": "Ge 2p", "atom": "Ge3", "which": "the Ge whose bonds the defect changes most, or one of several such, which is on or near a site of its own, 2.4 Å from the nearest part of the defect", "neighbours_in_r²SCAN": "1 P at 2.41 Å and 3 Ge at 2.45 to 2.47 Å", "Bader_charge_in_r²SCAN_e": 0.16, "against": "the line of Ge in the perfect crystal", "shift_eV": {"r²SCAN": 0.6, "HSE06": 0.62, "PBEsol": 0.54}, "agreement_between_methods": "The three methods agree on the sign. They span 0.08 eV, or 14% of their mean size.", "parts_in_r²SCAN_eV": {"initial_state": 0.56, "screening": 0.04}, "alignment_and_images_included_in_r²SCAN_eV": 0.18, "reference_sites_in_r²SCAN": [{"neighbours": "4 Ge at 2.45 Å", "Bader_charge_e": 0.0}]}], "structure_in_r²SCAN": {"shape": "One P lies on a 4-fold site of Ge, with 3 Ge at 2.41 Å and 1 Sn at 2.56 Å. One Sn lies on a 4-fold site of Ge, with 1 P at 2.56 Å and 3 Ge at 2.59 to 2.60 Å. Those two atoms are 2.56 Å apart.", "largest_force_eV_per_Å": 0.02, "triplet_above_the_closed_shell_at_this_structure_and_k_point_eV": 0.68, "nearest_and_most_shifted_atoms": {"columns": "atom, x, y and z (Å from the defect's middle), Bader charge (e), and initial-state shift (eV; Ge 2p, P 2p and Sn 3d) from its own site in the perfect crystal, or for one of the defect's own atoms from its reference. The initial-state shifts of Ge are rough here, with the d shell frozen, which has moved them by up to 0.6 eV, or more than their size", "rows": ["P1 0.739 -0.741 0.741 -0.66 -0.16", "Sn2 -0.739 0.741 -0.741 +0.47 +0.55", "Ge3 2.089 0.726 2.088 +0.16 +0.63", "Ge4 2.089 -2.088 -0.726 +0.16 +0.63", "Ge5 -0.728 -2.090 2.090 +0.15 +0.61", "Ge6 -2.231 -0.764 -2.232 -0.09 +0.12", "Ge7 -2.232 2.231 0.764 -0.09 +0.12", "Ge8 0.767 2.236 -2.236 -0.09 +0.12", "Ge9 3.504 -0.690 3.504 +0.00 +0.22", "Ge10 3.504 -3.504 0.690 +0.00 +0.22", "Ge11 0.689 -3.506 3.505 +0.00 +0.22", "Ge12 0.643 2.153 3.489 +0.00 +0.27", "Ge13 -2.154 -0.644 3.490 +0.00 +0.27", "Ge14 -2.154 -3.490 0.644 +0.00 +0.27", "Ge15 0.643 -3.489 -2.153 +0.00 +0.27", "Ge16 3.491 2.155 0.641 +0.00 +0.27"]}, "references": {"P_Ge(+1)": "One P lies on a 4-fold site of Ge, with 4 Ge at 2.42 Å.", "Sn_Ge(0)": "One Sn lies on a 4-fold site of Ge, with 4 Ge at 2.58 Å."}, "primitive_cell_Å": ["0.0000 2.8289 -2.8289", "-2.8285 -2.8288 0.0000", "0.0000 2.8289 2.8289"], "supercell_matrix": [[3, 6, 3], [3, 0, 3], [3, 0, -3]], "nearest_image_Å": 17}, "run_times": ["r²SCAN relaxation in VASP, with core levels and a triplet's single point, 3 runs (216 atoms): 894 to 1,261 s each on 16 vCPUs (AMD EPYC).", "r²SCAN relaxation of the perfect cell in VASP, with core levels (216 atoms): 403 s on 16 vCPUs (AMD EPYC).", "r²SCAN single point in VASP, and its Bader charges in critic2, 4 runs (216 atoms): 765 to 1,223 s each on 16 vCPUs (AMD EPYC).", "r²SCAN single points without a core hole and with each, in VASP, from a semilocal warm-up, 5 runs (216 atoms): 1,013 to 2,293 s each on 16 vCPUs (AMD EPYC).", "HSE06 single point without a core hole, in VASP, from a semilocal warm-up, 6 runs (216 atoms): 1,335 to 2,149 s each on 16 vCPUs (AMD EPYC, Intel Xeon).", "HSE06 single point with a core hole, in VASP, from a semilocal warm-up, 6 runs (216 atoms): 1,588 to 2,545 s each on 16 vCPUs (AMD EPYC, Intel Xeon).", "PBEsol single points without a core hole and with each, in VASP, from a semilocal warm-up, 5 runs (216 atoms): 379 to 576 s each on 16 vCPUs (AMD EPYC).", "PBEsol single point without a core hole, in VASP, from a semilocal warm-up (216 atoms): 180 s on 16 vCPUs (AMD EPYC)."]}